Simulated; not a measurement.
{"material": "amorphous La₁O₁.₂₉N₀.₁₄ on AlGaAs₂", "family": "amorphous insulators on silicon, germanium and other cubic channels", "design": {"channel": "AlGaAs2", "host": "La", "guest": null, "share": 0.4, "nitrogen": 0.1}, "what": "one periodic stack of amorphous La₁O₁.₂₉N₀.₁₄ and AlGaAs₂(001), with two interfaces", "formula": "Al24Ga24La48As40N8O72", "method": "A stack is periodic, with two abrupt interfaces on AlGaAs₂(001), and has no native oxide, interlayer, hydrogen or fixed charge. Both of the channel's faces end in Al and Ga. The insulator has just enough extra anions to take the electrons of the faces' cut bonds. The channel is an unstrained, ordered cell of eight atoms, and not a random alloy. The insulator was melted and quenched between the faces by the learned potential PET-MAD, with every mass set to 25 u, under restraints that keep the channel whole, its back bonds free of anions, the anions apart and the film unpolarised. Then r²SCAN relaxed it for up to about eight steps at one k-point, with the channel's inner planes held, and lined up the two sides by the potentials at their atoms. The insulator's edges are medians over 6 cells of the glass alone, which PET-MAD quenched and r²SCAN relaxed. They are from PBE0 with 1/ε∞ of exact exchange, in one snapshot of PET-MAD's zero-point and 300 K vibrations. The channel's edges are HSE06's at r²SCAN's lattice, with the valence edge raised as spin–orbit coupling raises r²SCAN's. The code is our DFT code, but for the channel's lattice and spin–orbit shift and the glass's ε∞, which are VASP's.", "check_against_measurements": {"summary": "This method failed its check, against internal photoemission from one group on 12 channels and photoemission from seven groups on silicon. Between channels, a change in the insulator's conduction edge over the channel's valence edge was 0.68 eV off (root mean square), where 0.5 was allowed and predicting no change gives 0.70. A change of insulator was 0.69 eV off for electrons, against 0.64, and 0.87 for holes, against 0.92. Without silica, both were about twice as far off as predicting no change. Against internal photoemission, the conduction edges of insulators other than silica lay 0.5 eV too low on silicon, on average, and 0.5 eV too high on germanium. Barriers for holes were 0.7 eV too high on average, and Al₂O₃'s and HfO₂'s on silicon 0.9 to 2.3 eV too high. Nine of the alloy channels weren't compared, SiGe among them. The channel's gap, which the barrier for electrons subtracts, is unchecked, as are the density, the permittivity and the bonds.", "properties": {}}, "caveats": ["The potential feels no long-range field, and it sets where the ions near the interface end up, and so the interface's dipole. Melting eight pairs again in r²SCAN moved their mean barriers by up to 0.7 eV, and the standard errors leave that out.", "A stack has a gap if r²SCAN gives it over 0.3 eV at its one k-point. The others are averaged in, and the mean is unsound if they are the majority.", "By our own rule, a cell is partly crystallised if its cations' strongest Bragg peak is over half a perfect crystal's. Glassy ones have 0.15 to 0.4 of it, and some lie between.", "The hybrid's gaps of these glasses can miss those of real films by about 2 eV either way. Silica's is 9.9 eV against a measured 8.9 (Afanas'ev and Stesmans, 2000)."], "this_stack": {"electron_barrier_ev": 0.801, "hole_barrier_ev": 1.381, "r2scan_gap_at_one_k_point_ev": 2.112}, "mean_of_all_stacks": {"electron_barrier_ev": 1.019, "hole_barrier_ev": 1.164, "percent_with_a_gap": 100.0}, "partly_crystallised": false, "strongest_bragg_peak_of_the_cations": 0.484, "mean_atom_of_the_channel_faces": {"bonds_to_insulator_anions": 1.938, "bonds_to_insulator_cations": 0.0, "bonds_along_the_face": 0.0, "share_with_under_four_bonds": 0.062}, "largest_force_left_ev_angstrom": 0.152, "quench_ps": 14.1, "structure_from_learned_potential": {"lattice_angstrom": [[11.347, 0.0, 0.0], [0.0, 11.347, 0.0], [0.0, 0.0, 34.264]], "sites_fractional": [["Al", 0.9896, 0.9892, 0.4123], ["Ga", 0.2937, 0.2847, 0.4145], ["Al", 0.0405, 0.5203, 0.4274], ["Ga", 0.2295, 0.716, 0.42], ["Al", 0.5328, 0.0275, 0.4098], ["Ga", 0.7476, 0.2416, 0.4064], ["Al", 0.4875, 0.5052, 0.4141], ["Ga", 0.7961, 0.7711, 0.4076], ["As", 0.1317, 0.3804, 0.3787], ["As", 0.3783, 0.1263, 0.3712], ["As", 0.1332, 0.8722, 0.3751], ["As", 0.3694, 0.6288, 0.3722], ["As", 0.6325, 0.3923, 0.3722], ["As", 0.884, 0.1252, 0.3697], ["As", 0.6323, 0.8706, 0.3731], ["As", 0.8995, 0.6162, 0.3745], ["Al", 0.009, 0.2571, 0.3323], ["Ga", 0.2503, 0.9997, 0.3311], ["Al", 0.0067, 0.7519, 0.3317], ["Ga", 0.249, 0.4996, 0.3317], ["Al", 0.5063, 0.2571, 0.3315], ["Ga", 0.752, 0.002, 0.33], ["Al", 0.4994, 0.75, 0.3315], ["Ga", 0.7599, 0.5082, 0.331], ["As", 0.1246, 0.125, 0.2898], ["As", 0.3754, 0.375, 0.2898], ["As", 0.1246, 0.625, 0.2898], ["As", 0.3754, 0.875, 0.2898], ["As", 0.6246, 0.125, 0.2898], ["As", 0.8754, 0.375, 0.2898], ["As", 0.6246, 0.625, 0.2898], ["As", 0.8754, 0.875, 0.2898], ["Al", 0.0, 0.0, 0.2484], ["Ga", 0.25, 0.25, 0.2484], ["Al", 0.0, 0.5, 0.2484], ["Ga", 0.25, 0.75, 0.2484], ["Al", 0.5, 0.0, 0.2484], ["Ga", 0.75, 0.25, 0.2484], ["Al", 0.5, 0.5, 0.2484], ["Ga", 0.75, 0.75, 0.2484], ["As", 0.1246, 0.375, 0.207], ["As", 0.3754, 0.125, 0.207], ["As", 0.1246, 0.875, 0.207], ["As", 0.3754, 0.625, 0.207], ["As", 0.6246, 0.375, 0.207], ["As", 0.8754, 0.125, 0.207], ["As", 0.6246, 0.875, 0.207], ["As", 0.8754, 0.625, 0.207], ["Al", 0.0, 0.25, 0.1656], ["Ga", 0.25, 0.0, 0.1656], ["Al", 0.0, 0.75, 0.1656], ["Ga", 0.25, 0.5, 0.1656], ["Al", 0.5, 0.25, 0.1656], ["Ga", 0.75, 0.0, 0.1656], ["Al", 0.5, 0.75, 0.1656], ["Ga", 0.75, 0.5, 0.1656], ["As", 0.1246, 0.125, 0.1242], ["As", 0.3754, 0.375, 0.1242], ["As", 0.1246, 0.625, 0.1242], ["As", 0.3754, 0.875, 0.1242], ["As", 0.6246, 0.125, 0.1242], ["As", 0.8754, 0.375, 0.1242], ["As", 0.6246, 0.625, 0.1242], ["As", 0.8754, 0.875, 0.1242], ["Al", 0.9997, 0.0003, 0.0824], ["Ga", 0.2446, 0.2557, 0.0826], ["Al", 0.9969, 0.505, 0.0827], ["Ga", 0.2554, 0.745, 0.082], ["Al", 0.4974, 0.0029, 0.0834], ["Ga", 0.7507, 0.2475, 0.0826], ["Al", 0.4966, 0.5025, 0.0814], ["Ga", 0.7469, 0.753, 0.0823], ["As", 0.1249, 0.3879, 0.0415], ["As", 0.3729, 0.1319, 0.0409], ["As", 0.1212, 0.8678, 0.0421], ["As", 0.3852, 0.6304, 0.0349], ["As", 0.6159, 0.366, 0.0424], ["As", 0.8794, 0.1242, 0.0382], ["As", 0.6117, 0.871, 0.0415], ["As", 0.8755, 0.6346, 0.0389], ["Al", 0.9821, 0.287, 0.0006], ["Ga", 0.2883, 0.9581, 0.012], ["Al", 0.0272, 0.7302, 0.9942], ["Ga", 0.2259, 0.535, 0.9973], ["Al", 0.5195, 0.2265, 0.996], ["Ga", 0.7231, 0.0111, 0.0041], ["Al", 0.4761, 0.7859, 0.9889], ["Ga", 0.756, 0.4838, 0.0073], ["N", 0.1287, 0.6364, 0.9681], ["La", 0.9276, 0.174, 0.4932], ["N", 0.1121, 0.81, 0.6546], ["O", 0.5957, 0.1186, 0.6102], ["N", 0.1124, 0.7471, 0.5449], ["N", 0.3629, 0.8883, 0.9707], ["O", 0.8095, 0.7658, 0.8801], ["La", 0.4588, 0.7399, 0.7493], ["La", 0.7758, 0.73, 0.9434], ["O", 0.948, 0.2733, 0.8017], ["La", 0.6303, 0.2962, 0.5733], ["O", 0.1654, 0.2812, 0.7493], ["La", 0.1792, 0.8217, 0.9267], ["O", 0.8075, 0.9746, 0.6723], ["La", 0.6877, 0.7965, 0.6591], ["O", 0.256, 0.0396, 0.5196], ["La", 0.2625, 0.1805, 0.9353], ["O", 0.5465, 0.5522, 0.7371], ["La", 0.2663, 0.6299, 0.8316], ["La", 0.4858, 0.9721, 0.5583], ["La", 0.2591, 0.476, 0.7349], ["O", 0.2455, 0.4762, 0.541], ["La", 0.0984, 0.4542, 0.9195], ["La", 0.7327, 0.1758, 0.6684], ["N", 0.2457, 0.6755, 0.7546], ["La", 0.9407, 0.0528, 0.9395], ["La", 0.2644, 0.0063, 0.4546], ["O", 0.8386, 0.7811, 0.5989], ["O", 0.2182, 0.2568, 0.6024], ["O", 0.8429, 0.1805, 0.8952], ["O", 0.3241, 0.797, 0.4569], ["O", 0.55, 0.5855, 0.4514], ["La", 0.6729, 0.6912, 0.5641], ["La", 0.8007, 0.9825, 0.5757], ["O", 0.1237, 0.7737, 0.8605], ["O", 0.4215, 0.0967, 0.7707], ["La", 0.0304, 0.0046, 0.6693], ["O", 0.0283, 0.9504, 0.7393], ["La", 0.4023, 1.0, 0.8332], ["O", 0.4134, 0.566, 0.8763], ["O", 0.4956, 0.8091, 0.687], ["O", 0.7687, 0.2789, 0.4588], ["O", 0.0431, 0.4995, 0.7149], ["O", 0.8404, 0.682, 0.6945], ["O", 0.8965, 0.5197, 0.9059], ["O", 0.9499, 0.98, 0.5255], ["O", 0.6176, 0.1178, 0.9813], ["O", 0.6103, 0.8546, 0.5987], ["La", 0.7927, 0.168, 0.8309], ["La", 0.5374, 0.4646, 0.6696], ["La", 0.1401, 0.9547, 0.5645], ["O", 0.9575, 0.4486, 0.4634], ["La", 0.2296, 0.0897, 0.747], ["O", 0.8925, 0.8855, 0.4312], ["La", 0.8115, 0.9404, 0.744], ["O", 0.1932, 0.2867, 0.8876], ["La", 0.3917, 0.166, 0.636], ["O", 0.338, 0.501, 0.6713], ["O", 0.7589, 0.9463, 0.9549], ["O", 0.2941, 0.2137, 0.4637], ["O", 0.4577, 0.8059, 0.8152], ["O", 0.9766, 0.824, 0.9568], ["O", 0.0475, 0.2337, 0.9583], ["O", 0.4749, 0.758, 0.5288], ["O", 0.3285, 0.4424, 0.8006], ["La", 0.7515, 0.5976, 0.7527], ["O", 0.4546, 0.3659, 0.611], ["O", 0.6735, 0.7941, 0.7596], ["La", 0.5555, 0.788, 0.4683], ["O", 0.7793, 0.3333, 0.6232], ["O", 0.6712, 0.5927, 0.6325], ["O", 0.0596, 0.0671, 0.449], ["O", 0.6015, 0.4053, 0.8913], ["La", 0.5603, 0.2308, 0.7539], ["O", 0.276, 0.4419, 0.9548], ["La", 0.7749, 0.3685, 0.9216], ["O", 0.7145, 0.5945, 0.8195], ["La", 0.0565, 0.712, 0.7236], ["O", 0.38, 0.0518, 0.8974], ["N", 0.1067, 0.5058, 0.8511], ["O", 0.6017, 0.9874, 0.8608], ["La", 0.8555, 0.5023, 0.6568], ["N", 0.1346, 0.6238, 0.4538], ["O", 0.9404, 0.7271, 0.7825], ["La", 0.2808, 0.6723, 0.5117], ["O", 0.1266, 0.0107, 0.9237], ["O", 0.8492, 0.6016, 0.5261], ["O", 0.8178, 0.1854, 0.5536], ["O", 0.0291, 0.4822, 0.6039], ["O", 0.8412, 0.9729, 0.8108], ["O", 0.992, 0.0492, 0.6039], ["La", 0.5441, 0.4697, 0.833], ["O", 0.5672, 0.769, 0.9478], ["La", 0.27, 0.2506, 0.5308], ["La", 0.3191, 0.8595, 0.6551], ["La", 0.9603, 0.3151, 0.7346], ["O", 0.4784, 0.1866, 0.5341], ["O", 0.7327, 0.1328, 0.7393], ["O", 0.8649, 0.3759, 0.9857], ["La", 0.0408, 0.8985, 0.8135], ["O", 0.7539, 0.7116, 0.4562], ["O", 0.9506, 0.2114, 0.6729], ["O", 0.2008, 0.0205, 0.8094], ["La", 0.5409, 0.2513, 0.4734], ["O", 0.4815, 0.9907, 0.4564], ["O", 0.626, 0.3991, 0.5136], ["La", 0.6746, 0.8179, 0.832], ["O", 0.5353, 0.2579, 0.686], ["N", 0.337, 0.9815, 0.6011], ["O", 0.4177, 0.3798, 0.4316], ["La", 0.4713, 0.4874, 0.9364], ["O", 0.6226, 0.1445, 0.4191], ["O", 0.6377, 0.2931, 0.8104], ["O", 0.4555, 0.2784, 0.954], ["O", 0.7758, 0.4146, 0.7097], ["O", 0.0534, 0.2866, 0.5319], ["O", 0.723, 0.8543, 0.5241], ["La", 0.0187, 0.7017, 0.6052], ["La", 0.9748, 0.2583, 0.5991], ["La", 0.926, 0.6175, 0.8476], ["O", 0.2591, 0.0441, 0.6812], ["La", 0.0365, 0.5, 0.5241], ["O", 0.6846, 0.5303, 0.9608], ["La", 0.2567, 0.451, 0.611], ["La", 0.7482, 0.5003, 0.4712], ["La", 0.5494, 0.9864, 0.9278], ["La", 0.9112, 0.7979, 0.4966], ["La", 0.1536, 0.3235, 0.8247]]}, "structure_after_r2scan": {"lattice_angstrom": [[11.347, 0.0, 0.0], [0.0, 11.347, 0.0], [0.0, 0.0, 34.264]], "sites_fractional": [["Al", 0.9817, 0.9828, 0.4134], ["Ga", 0.2845, 0.2804, 0.4148], ["Al", 0.0297, 0.5215, 0.4267], ["Ga", 0.223, 0.7147, 0.419], ["Al", 0.5266, 0.0237, 0.4098], ["Ga", 0.7396, 0.2385, 0.4075], ["Al", 0.4789, 0.5006, 0.4141], ["Ga", 0.7866, 0.7668, 0.4072], ["As", 0.126, 0.379, 0.3789], ["As", 0.3737, 0.1255, 0.3712], ["As", 0.1282, 0.8713, 0.3749], ["As", 0.3654, 0.6275, 0.3721], ["As", 0.6288, 0.3905, 0.3725], ["As", 0.8799, 0.124, 0.371], ["As", 0.6275, 0.8699, 0.3724], ["As", 0.8947, 0.6168, 0.3736], ["Al", 0.0061, 0.2545, 0.3327], ["Ga", 0.2481, 0.9978, 0.3312], ["Al", 0.0042, 0.7508, 0.3314], ["Ga", 0.2465, 0.497, 0.3319], ["Al", 0.504, 0.2551, 0.3319], ["Ga", 0.7506, 0.0012, 0.3304], ["Al", 0.4969, 0.7477, 0.3314], ["Ga", 0.7573, 0.5059, 0.331], ["As", 0.1246, 0.125, 0.2898], ["As", 0.3754, 0.375, 0.2898], ["As", 0.1246, 0.625, 0.2898], ["As", 0.3754, 0.875, 0.2898], ["As", 0.6246, 0.125, 0.2898], ["As", 0.8754, 0.375, 0.2898], ["As", 0.6246, 0.625, 0.2898], ["As", 0.8754, 0.875, 0.2898], ["Al", 0.0, 0.0, 0.2484], ["Ga", 0.25, 0.25, 0.2484], ["Al", 0.0, 0.5, 0.2484], ["Ga", 0.25, 0.75, 0.2484], ["Al", 0.5, 0.0, 0.2484], ["Ga", 0.75, 0.25, 0.2484], ["Al", 0.5, 0.5, 0.2484], ["Ga", 0.75, 0.75, 0.2484], ["As", 0.1246, 0.375, 0.207], ["As", 0.3754, 0.125, 0.207], ["As", 0.1246, 0.875, 0.207], ["As", 0.3754, 0.625, 0.207], ["As", 0.6246, 0.375, 0.207], ["As", 0.8754, 0.125, 0.207], ["As", 0.6246, 0.875, 0.207], ["As", 0.8754, 0.625, 0.207], ["Al", 0.0, 0.25, 0.1656], ["Ga", 0.25, 0.0, 0.1656], ["Al", 0.0, 0.75, 0.1656], ["Ga", 0.25, 0.5, 0.1656], ["Al", 0.5, 0.25, 0.1656], ["Ga", 0.75, 0.0, 0.1656], ["Al", 0.5, 0.75, 0.1656], ["Ga", 0.75, 0.5, 0.1656], ["As", 0.1246, 0.125, 0.1242], ["As", 0.3754, 0.375, 0.1242], ["As", 0.1246, 0.625, 0.1242], ["As", 0.3754, 0.875, 0.1242], ["As", 0.6246, 0.125, 0.1242], ["As", 0.8754, 0.375, 0.1242], ["As", 0.6246, 0.625, 0.1242], ["As", 0.8754, 0.875, 0.1242], ["Al", 0.9996, 0.9996, 0.082], ["Ga", 0.2441, 0.2561, 0.0831], ["Al", 0.9963, 0.5045, 0.0825], ["Ga", 0.2544, 0.7444, 0.0814], ["Al", 0.4982, 0.0016, 0.0835], ["Ga", 0.7502, 0.2471, 0.0824], ["Al", 0.4962, 0.5019, 0.0815], ["Ga", 0.7478, 0.7528, 0.0826], ["As", 0.1221, 0.3837, 0.0418], ["As", 0.373, 0.1321, 0.0421], ["As", 0.1172, 0.8648, 0.0415], ["As", 0.3817, 0.6254, 0.0351], ["As", 0.6134, 0.365, 0.0429], ["As", 0.8763, 0.1217, 0.0385], ["As", 0.6112, 0.8679, 0.0422], ["As", 0.8749, 0.6348, 0.0395], ["Al", 0.9744, 0.2862, 0.0013], ["Ga", 0.286, 0.9594, 0.014], ["Al", 0.0225, 0.7259, 0.9927], ["Ga", 0.2217, 0.5268, 0.9971], ["Al", 0.5179, 0.2239, 0.9967], ["Ga", 0.7198, 0.0075, 0.0038], ["Al", 0.4767, 0.78, 0.9909], ["Ga", 0.7504, 0.4881, 0.008], ["N", 0.1291, 0.6338, 0.9685], ["La", 0.9074, 0.1614, 0.494], ["N", 0.0888, 0.8024, 0.6543], ["O", 0.5756, 0.1153, 0.6136], ["N", 0.0969, 0.7368, 0.5463], ["N", 0.3655, 0.8857, 0.9747], ["O", 0.8075, 0.7402, 0.8738], ["La", 0.4331, 0.7485, 0.7483], ["La", 0.7699, 0.725, 0.9395], ["O", 0.9143, 0.3148, 0.8026], ["La", 0.6079, 0.2871, 0.5741], ["O", 0.139, 0.2707, 0.7512], ["La", 0.1902, 0.8304, 0.9304], ["O", 0.7821, 0.9708, 0.6735], ["La", 0.6612, 0.7966, 0.6592], ["O", 0.2436, 0.0262, 0.5199], ["La", 0.2486, 0.1884, 0.9366], ["O", 0.5214, 0.564, 0.7309], ["La", 0.258, 0.628, 0.8314], ["La", 0.457, 0.9644, 0.558], ["La", 0.2392, 0.4717, 0.7351], ["O", 0.2252, 0.4645, 0.5405], ["La", 0.0873, 0.4591, 0.9183], ["La", 0.7073, 0.1709, 0.6709], ["N", 0.2259, 0.6698, 0.7545], ["La", 0.9296, 0.0516, 0.939], ["La", 0.2553, 0.0014, 0.4545], ["O", 0.8165, 0.7755, 0.5982], ["O", 0.1927, 0.2514, 0.6037], ["O", 0.826, 0.1721, 0.8927], ["O", 0.3149, 0.7939, 0.457], ["O", 0.5356, 0.5796, 0.4526], ["La", 0.6472, 0.6837, 0.5645], ["La", 0.7759, 0.9753, 0.5757], ["O", 0.181, 0.8092, 0.8618], ["O", 0.3798, 0.0419, 0.7751], ["La", 0.0035, 0.9956, 0.6688], ["O", 0.0066, 0.9366, 0.7397], ["La", 0.3462, 0.9562, 0.8397], ["O", 0.3959, 0.5477, 0.8774], ["O", 0.4756, 0.8253, 0.6868], ["O", 0.7585, 0.2751, 0.46], ["O", 0.0278, 0.4958, 0.7159], ["O", 0.8165, 0.6792, 0.6941], ["O", 0.8822, 0.4889, 0.9033], ["O", 0.9262, 0.9687, 0.5259], ["O", 0.6206, 0.1203, 0.9818], ["O", 0.5866, 0.8493, 0.5981], ["La", 0.7781, 0.1751, 0.8274], ["La", 0.5147, 0.4522, 0.6705], ["La", 0.1176, 0.9469, 0.5638], ["O", 0.9427, 0.4542, 0.4624], ["La", 0.1877, 0.0688, 0.7504], ["O", 0.8836, 0.8787, 0.4314], ["La", 0.7932, 0.9314, 0.7461], ["O", 0.1774, 0.2885, 0.887], ["La", 0.3663, 0.1574, 0.638], ["O", 0.3163, 0.4917, 0.6713], ["O", 0.7527, 0.9412, 0.9549], ["O", 0.284, 0.2113, 0.4646], ["O", 0.4311, 0.7722, 0.8164], ["O", 0.9657, 0.8131, 0.9551], ["O", 0.0308, 0.2371, 0.9573], ["O", 0.4547, 0.7466, 0.5294], ["O", 0.3132, 0.4312, 0.7997], ["La", 0.718, 0.5911, 0.7491], ["O", 0.4311, 0.3544, 0.6121], ["O", 0.6483, 0.7913, 0.7612], ["La", 0.5428, 0.7835, 0.4689], ["O", 0.755, 0.3273, 0.6239], ["O", 0.643, 0.5877, 0.6317], ["O", 0.0486, 0.0571, 0.4515], ["O", 0.5962, 0.3986, 0.8914], ["La", 0.518, 0.1797, 0.7572], ["O", 0.2682, 0.4285, 0.9559], ["La", 0.7595, 0.3489, 0.926], ["O", 0.678, 0.5751, 0.8157], ["La", 0.0355, 0.7084, 0.7253], ["O", 0.3519, 0.0373, 0.9015], ["N", 0.089, 0.5118, 0.8501], ["O", 0.5569, 0.9463, 0.8647], ["La", 0.8256, 0.5021, 0.6535], ["N", 0.1293, 0.6203, 0.452], ["O", 0.9201, 0.7177, 0.7854], ["La", 0.2647, 0.6624, 0.5105], ["O", 0.12, 0.0121, 0.9337], ["O", 0.8265, 0.5915, 0.5272], ["O", 0.7942, 0.1768, 0.5539], ["O", 0.0061, 0.4722, 0.6032], ["O", 0.8223, 0.974, 0.8126], ["O", 0.9681, 0.0415, 0.6037], ["La", 0.5187, 0.4467, 0.8326], ["O", 0.5617, 0.763, 0.9486], ["La", 0.2514, 0.2408, 0.5319], ["La", 0.294, 0.8543, 0.655], ["La", 0.9413, 0.3195, 0.7332], ["O", 0.4596, 0.1762, 0.5349], ["O", 0.7062, 0.1188, 0.7426], ["O", 0.8585, 0.3779, 0.9886], ["La", 0.0086, 0.8765, 0.8218], ["O", 0.7397, 0.7038, 0.4546], ["O", 0.9271, 0.2029, 0.674], ["O", 0.144, 0.0206, 0.8135], ["La", 0.5244, 0.2419, 0.4737], ["O", 0.474, 0.9869, 0.4563], ["O", 0.6045, 0.3875, 0.5135], ["La", 0.6467, 0.7976, 0.8325], ["O", 0.5051, 0.245, 0.6914], ["N", 0.312, 0.978, 0.6016], ["O", 0.4097, 0.374, 0.4305], ["La", 0.4638, 0.4817, 0.9362], ["O", 0.6182, 0.1381, 0.4202], ["O", 0.5985, 0.265, 0.8097], ["O", 0.453, 0.2709, 0.9543], ["O", 0.7526, 0.4142, 0.7071], ["O", 0.0329, 0.2753, 0.5323], ["O", 0.6982, 0.8447, 0.5225], ["La", 0.9971, 0.6944, 0.6051], ["La", 0.9532, 0.2503, 0.6003], ["La", 0.8859, 0.5642, 0.8412], ["O", 0.2326, 0.0337, 0.6831], ["La", 0.0171, 0.4886, 0.5251], ["O", 0.6787, 0.5311, 0.9615], ["La", 0.2352, 0.4438, 0.6112], ["La", 0.7316, 0.4922, 0.4722], ["La", 0.5312, 0.9835, 0.9292], ["La", 0.8887, 0.7875, 0.4974], ["La", 0.1344, 0.3258, 0.8243]]}, "definitions": "The barrier for holes is the channel's valence edge less the insulator's, and that for electrons is the insulator's conduction edge less the channel's. By our own rule, the glass's valence edge passes over one filled level for every 20 anions, which in oxides usually puts it 0.2 to 0.7 eV under the highest, and with nitrogen can put it further. Its conduction edge passes over up to as many empty levels that are spread over fewer than ten atoms.", "run_times": ["r²SCAN and HSE06 on the channel's crystal in our DFT code (8 atoms): 41 s on 16 vCPUs (AMD EPYC).", "melt, quench and vibrations of the glass with PET-MAD, 6 runs (90 atoms): 1,530 to 3,086 s each on 4 vCPUs (AMD EPYC).", "r²SCAN relaxation of the glass in our DFT code, 6 runs (90 atoms): 169 to 448 s each on 16 vCPUs (AMD EPYC, Intel Xeon).", "levels of the glass in our DFT code, once with HSE06 and twice with dielectric-dependent PBE0, 6 runs (90 atoms): 265 to 980 s each on 16 vCPUs (AMD EPYC, Intel Xeon).", "melt and quench of the insulator on the channel with PET-MAD, 10 runs (216 atoms): 424 to 1,223 s each on 16 vCPUs (AMD EPYC, Intel Xeon).", "r²SCAN relaxation of the stack in our DFT code, 10 runs (216 atoms): 259 to 570 s each on 16 vCPUs (AMD EPYC, Intel Xeon)."]}